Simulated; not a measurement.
{"title": "Sc dissolved in HfB₂", "series": ["Guests in HfB₂, on the Hf site", "Sc in conducting borides, oxides and phosphides, on a metal's site"], "method": "Plane-wave PAW DFT in our DFT code, in a neutral periodic cell of the ideal crystal, of fixed size, at 0 K, with no zero-point energy or spin–orbit coupling. The learned potential PET-OMat-S 1.0 proposed starting structures, and gives none of the values. r²SCAN relaxed them with quicker settings: a 2×2×2 k-mesh, a smearing of 0.2 eV, coarser grids, larger cores for a host's late metals, and plane waves that fade out around 390 eV. r²SCAN's energies are single points at those structures, on a 5×5×5 mesh (interpolated from a coarser one) with that cutoff at 390 eV and a search for lower electronic and magnetic states, and are extrapolated from a smearing of 0.1 eV to none. PBEsol, RPBE and optB86b-vdW gave single points on the coarse mesh, with spin only where r²SCAN has moments and with those structures stretched to each one's own lattice, and take r²SCAN's correction for the mesh.", "definitions": "A solution energy is that of putting one guest atom in the crystal, and is positive where that costs energy. The guest comes from hexagonal close-packed Sc. A removed host atom goes to a reservoir at either of two limits. Each is where the host meets that pure element (hexagonal close-packed Hf; α-rhombohedral B) or, if that comes first, where the other element's vacancies cost nothing. Each method has its own limits, which are named as in r²SCAN. These are outer bounds, which ignore antisites, the host's other compounds and any that the guest would form. A relaxation volume is by how much the defect would swell the crystal at a fixed shape (which the bulk modulus also assumes), from the cell's pressure. The strain energy is roughly what that swelling would take off the solution energy, and hasn't been taken off. A route's highest saddle includes the making of any vacancy, and so is its activation energy in equilibrium, along its easiest direction. Routes and sites that aren't listed aren't compared, and may be lower.", "known_errors": "These solution energies haven't been checked against measurements. In compounds, activation energies were on average 51% off the measured ones, and 9 of 10 were too high. That misses our mark for the values. In tests, a final mesh 1.6 times as dense moved 9 solution energies by 0.03 eV on average (0.9% of their size, and 0.06 eV at most). Cells of twice the size moved 15 solution energies by 0.05 eV on average (1.4% of their size, and 0.19 eV at most). VASP in our DFT code's place moved 9 solution energies by 0.01 eV on average (0.3% of their size, and 0.03 eV at most).", "doubts": ["Some of these results are doubtful; see the notes after them."], "host": {"name": "HfB₂", "structure": "AlB₂ type", "space_group": "P6/mmm (191)", "r²SCAN lattice constants, Å": [3.137, 3.137, 3.479], "r²SCAN bulk modulus, GPa": 258, "supercell": "192 sites, at least 12.55 Å from their images", "formation energy, eV per atom": {"r²SCAN": -1.07, "PBEsol": -1.08, "RPBE": -0.98, "optB86b-vdW": -1.04}, "r²SCAN mean Bader charges, e": {"Hf": 1.7, "B": -0.85}, "r²SCAN chemical potentials, in eV from the pure elements'": {"Hf-rich": {"Hf": 0.0, "B": -1.6}, "B-rich": {"Hf": -3.21, "B": 0.0}}}, "sites": {"on the Hf site": {"solution energy, eV": {"against pure Hf": {"r²SCAN": -0.11, "PBEsol": -0.01, "RPBE": -0.05, "optB86b-vdW": -0.13}, "Hf-rich": {"r²SCAN": -0.11, "PBEsol": -0.01, "RPBE": -0.05, "optB86b-vdW": -0.13}, "B-rich": {"r²SCAN": -3.32, "PBEsol": -3.25, "RPBE": -2.98, "optB86b-vdW": -3.25}}, "agreement": "r²SCAN, PBEsol, RPBE and optB86b-vdW put its value against pure Hf from -0.13 to -0.01 eV, a spread of 109% of r²SCAN's value.", "in r²SCAN": {"guest's nearest atoms' distances, Å": {"B": [2.5, 2.5, 2.51, 2.51, 2.51, 2.51, 2.51, 2.51, 2.51, 2.51, 2.51, 2.51], "Hf": [3.13, 3.13, 3.13, 3.13, 3.13, 3.13]}, "guest's Bader charge, e": 1.55, "guest's Bader volume, Å³": 9.0, "guest's moment, μB": 0.0, "relaxation volume, Å³": 0.0, "those distances in the perfect crystal, Å": {"B": [2.51, 2.51, 2.51, 2.51, 2.51, 2.51, 2.51, 2.51, 2.51, 2.51, 2.51, 2.51], "Hf": [3.14, 3.14, 3.14, 3.14, 3.14, 3.14]}, "guest's distance from the site, Å": 0.0, "largest move of a host atom, Å": 0.01, "strain energy of the fixed cell, eV": 0.0, "atoms around the guest (x y z from it, Å)": "B 0.00 1.81 -1.74; B -1.56 0.90 -1.74; B -1.56 -0.90 -1.73; B 0.00 1.81 1.74; B 1.57 0.90 -1.73; B -1.56 0.90 1.74; B 1.57 0.90 1.74; B 1.57 -0.90 -1.73; B 0.00 -1.81 -1.74; B 1.56 -0.90 1.74; B -1.56 -0.90 1.74; B 0.00 -1.81 1.74; Hf -1.57 2.71 0.00; Hf 1.57 -2.71 0.00; Hf -3.13 0.00 0.00; Hf 1.57 2.71 0.00; Hf -1.57 -2.71 0.00; Hf 3.13 0.00 0.00; Hf 0.00 0.00 -3.48; Hf 0.00 0.00 3.48"}}}, "compared": {"Hf-rich": {"each route's highest saddle over the guest on its lowest site, eV": {"by Hf vacancies": {"r²SCAN": 11.31, "PBEsol": 11.85, "RPBE": 10.7, "optB86b-vdW": 11.29}}}, "B-rich": {"each route's highest saddle over the guest on its lowest site, eV": {"by Hf vacancies": {"r²SCAN": 8.1, "PBEsol": 8.61, "RPBE": 7.77, "optB86b-vdW": 8.17}}}}, "notes_on_the_results": {"doubts": ["The route by Hf vacancies has doubts, which its own record lists."]}, "run_times": ["r²SCAN relaxation of the perfect supercell, in our DFT code (192 atoms): 156 s on 16 vCPUs (AMD EPYC).", "r²SCAN single points at the full cutoff, on the fine mesh with a search for lower electronic states, and on the coarse mesh, in our DFT code (192 atoms): 618 s on 32 vCPUs (AMD EPYC).", "single points in PBEsol, RPBE, optB86b-vdW, in our DFT code (192 atoms): 311 s on 8 vCPUs (AMD EPYC).", "relaxations of a reference crystal or molecule in each functional, in our DFT code, 8 runs (2 to 36 atoms): 6 to 49 s each on 8 vCPUs (AMD EPYC).", "a search for single sites' forms with the learned potential PET-OMat-S 1.0, which only proposes structures (192 atoms): 125 s on 4 vCPUs (AMD EPYC).", "r²SCAN relaxations of one site, in our DFT code (192 atoms): 188 s on 8 vCPUs (AMD EPYC 9755).", "r²SCAN single points at the full cutoff, on the fine mesh with a search for lower electronic states, and on the coarse mesh, in our DFT code (192 atoms): 40 s on one H100.", "single points in PBEsol, RPBE, optB86b-vdW, in our DFT code (192 atoms): 19 s on one H100."]}